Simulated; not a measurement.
{"formula": "Ba2PdGe6", "space_group": "P-3m1", "property": "orbital make-up of the electronic states", "method": {"name": "r²SCAN, with Löwdin's projections of the states", "program": "our DFT code", "known_error": "In our tests on 61 crystals, our DFT code and VASP agreed within 0.05 eV on a centre and 1 point on a share nine times in ten, but another choice of orbitals often changes a share by 10 to 60% of itself, and typically moves a centre by 0.1 eV, or by 0.3 for an early metal's d and 0.7 for a metal's p."}, "notes": ["Our DFT code projects the states on free atoms' orbitals, made orthogonal by Löwdin's method, and our own script averages over energy, so counts and shares are approximate.", "A shell's centre is the mean energy of the middle 80% of its filled states, over all its element's atoms, and its marks are the means around their 10% and 90% points. Its count includes its share of the bonds, so a formally empty shell has one too.", "Energies are from the Fermi level, and states are counted down to −12 eV, or −17 for Ba 5p, Ge 4s and Ge 4p. A shell may have gaps between its marks, so its centre is a mean and needn't be a level. Weight in a distant band can pull a mark far out, and the centre too.", "Densities of states are of both spins, and are converged to about 5%, except beside narrow peaks and in dips. Those at the Fermi level are averaged over about 0.1 eV, so beside a steep edge they take in its tail.", "The rest of the states lies in shells that aren't named, such as most elements' outer s, or in no orbital, as between the atoms. Most metals' empty p shells aren't projected on, so their neighbours' counts and shares take in part of that weight.", "The empty d shell of Ba is projected on for the shares, and not for the counts.", "The d shell of Ba is wide enough to take in part of the neighbours' states, so its weight at the Fermi level can be too high.", "These states are calculated without spin–orbit coupling, which would split Ba 5p."], "structure": {"cell": {"a": 6.71, "c": 5.606}, "sites": [["Ba", "2d", "1/3", "2/3", 0.1705], ["Pd", "1a", 0, 0, 0], ["Ge", "6i", 0.1512, 0.8488, 0.6671]], "relaxed_in": "r²SCAN", "starting_structure": "a calculated one from the Alexandria database"}, "values": {"filled_shells": {"Ba 5p": {"electrons_per_atom": 5.9, "centre_eV": -13.92, "lower_mark_eV": -14.1, "upper_mark_eV": -13.1}, "Pd 4d": {"electrons_per_atom": 9.3, "centre_eV": -3.57, "lower_mark_eV": -5.2, "upper_mark_eV": -1.7}, "Ge 4s": {"electrons_per_atom": 1.6, "centre_eV": -7.95, "lower_mark_eV": -11.3, "upper_mark_eV": -3.1}, "Ge 4p": {"electrons_per_atom": 2.9, "centre_eV": -2.89, "lower_mark_eV": -8.5, "upper_mark_eV": -0.7}}, "states_at_the_fermi_level_per_eV_per_atom": 0.26, "mean_states_per_eV_per_atom_in_ranges_from_the_fermi_level": {"−1.5 to 0 eV": 0.49, "−0.3 to 0 eV": 0.31, "0 to 0.3 eV": 0.2, "0 to 1.5 eV": 0.31}, "shares_at_the_fermi_level_percent": {"Ge 4p": 70, "Ba 5d": 11, "Ge 4s": 9, "Pd 4d": 6, "the rest": 4}, "states_at_the_fermi_level_per_eV_per_atom_of_its_element": {"Ba 5d": 0.13, "Pd 4d": 0.14, "Ge 4s": 0.034, "Ge 4p": 0.27}}, "ground_state": {"method": "r²SCAN", "program": "our DFT code", "energy_above_hull_meV_per_atom": 69, "magnetic_order": "none"}, "notes_on_the_results": {"notes": ["Within 1.5 eV of the Fermi level the density of states, per eV and atom and averaged over about 0.1 eV, is highest (0.76) at −1.35 eV. Within 1.5 eV of the Fermi level it is lowest (0.17) at +0.40 eV."]}, "run_times": {"this_property": ["Our DFT code, r²SCAN single point with density of states, 2 runs (9 atoms, 252 k-points, 12×12×12 k-mesh for the density of states): 12 to 21 s each on 16 vCPUs.", "Of these, the runs added for the analysis of the shells (methods run: r²SCAN) used 3.2 vCPU-minutes.", "Of these, the runs added for the analysis of the Fermi level (methods run: r²SCAN) used 5.6 vCPU-minutes.", "A calculation may also rest on runs that weren't added for it."]}}